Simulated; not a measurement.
{"material": "amorphous Si₅₄Mg₄₆ oxide", "family": "silicate glasses and oxynitrides", "design": {"base": "Si", "second": "Mg", "second_percent": 46, "third": null, "third_percent": 0, "fourth": null, "fourth_percent": 0, "nitrogen": 0}, "nominal_atomic_percent": {"Mg": 18.11, "O": 60.63, "Si": 21.26}, "method": "One cell of this glass, which learned potentials quenched from the melt and DFT then relaxed. One cell's values scatter about the glass's. Springs kept the hot anions from pairing. So fast a quench leaves more disorder than a real glass has, and the composition may really crystallise or unmix. VASP then calculated the cells in r²SCAN+rVV10 at one k-point, without spin. A cell counts as relaxed if no force is over 0.15 eV/Å. A learned potential proposes how the ions follow a strain or a field, and directions in which it slides are pinned. That can leave one cell's modulus a fifth too high. The moduli are Voigt's averages, an upper bound. Neighbours are counted within 1.32 times the cation's usual distance to its three nearest anions, and their means are over the cations. The mean bond length averages each kind of bond's median. The formation energy is from the elements' crystals and molecules, whose runs had their own cutoff and k-meshes, with no correction. The electrons' responses are plain r²SCAN's. The spectrum is of independent electrons on a finer mesh, with the empty bands raised by HSE06's shift. Tauc's line is fitted where α is 30,000 to 200,000 per cm, and no gap is given where it ends well below the cells' lowest transitions. The index is at 633 nm, from ε∞ in a finite field, with that spectrum's dispersion.", "check_against_measurements": {"summary": "Against measurements on dense films and bulk glasses of oxides and oxynitrides, this method's mean error, and its root-mean-square error in a change, were: density 1% low and 5% (45 cases); Young's modulus 18% low and 21% (29 cases); index 1% high and 3% (34 cases); dielectric constant κ 3% low and 37% (76 cases); Tauc gap 13% low and 23% (31 cases, and 1 with no value). Over amorphous materials of all sorts, they were 1% high and 2% for 50 bond lengths, and 1% high and 13% for 53 coordination numbers. No formation energy or thermal conductivity was compared.", "properties": {"density": {"bar": "met", "least_change_taken_as_resolved": "12%"}, "Young's modulus": {"bar": "missed, with an error in a change of 21% (23% among films), against a bar of 11% and 64% for predicting no change", "least_change_taken_as_resolved": "26%"}, "refractive index": {"bar": "missed, with an error in a change of 4.1% among films, against a bar of 3.5% and 19% for predicting no change", "least_change_taken_as_resolved": "7%"}, "dielectric constant κ": {"bar": "missed, with an error in a change of 37% (45% among films), against a bar of 15% and 90% for predicting no change", "least_change_taken_as_resolved": "45%"}, "Tauc gap": {"bar": "missed, with an error in a change of 23%, against a bar of 9% and 39% for predicting no change", "least_change_taken_as_resolved": "26%"}, "mean bond length": {"bar": "missed, with an error in a change of 2.7% among films, against a bar of 2% and 22% for predicting no change", "least_change_taken_as_resolved": "4%"}, "mean coordination number": {"bar": "missed, with an error in a change of 13% (15% among films), against a bar of 10% and 69% for predicting no change", "least_change_taken_as_resolved": "17%"}}}, "atoms_in_the_cell": {"Mg": 18, "O": 60, "Si": 21}, "density_g_per_cm3": 2.551, "youngs_modulus_gpa": 74.332, "mean_coordination": 4.282, "mean_bond_length_angstrom": 1.812, "formation_energy_ev_per_atom": -2.982, "static_dielectric_constant": 5.678, "refractive_index": 1.547, "tauc_gap_ev": 5.62, "bulk_modulus_gpa": 62.997, "shear_modulus_gpa": 28.516, "electronic_dielectric_constant": 2.36, "hse06_gap_between_levels_at_gamma_ev": 5.186, "failures": [], "structure_from_the_learned_potential": {"cubic_cell_side_angstrom": 10.933, "positions_angstrom": {"Mg": [[9.98, 1.868, 10.863], [10.798, 9.434, 3.88], [0.935, 5.966, 8.323], [1.581, 4.436, 0.439], [9.201, 5.919, 6.56], [2.62, 0.414, 3.697], [10.123, 4.897, 2.865], [10.621, 0.5, 5.947], [5.176, 2.883, 3.638], [6.824, 2.451, 10.175], [8.149, 9.381, 6.441], [8.865, 7.699, 9.098], [3.695, 5.324, 2.647], [3.173, 6.892, 10.238], [8.766, 7.759, 1.43], [8.275, 2.271, 6.984], [10.922, 10.195, 10.727], [5.073, 4.648, 10.793]], "O": [[6.462, 9.97, 5.823], [9.752, 0.362, 9.654], [4.205, 1.363, 2.843], [8.923, 0.319, 6.958], [1.048, 4.36, 2.327], [3.162, 2.278, 9.186], [4.446, 8.222, 5.264], [9.621, 5.881, 4.462], [6.206, 5.812, 1.125], [4.164, 3.966, 7.451], [8.239, 7.594, 5.66], [10.28, 0.342, 3.959], [2.482, 8.647, 9.791], [2.798, 7.082, 3.601], [7.876, 7.265, 10.701], [8.157, 6.121, 8.236], [3.988, 10.651, 5.072], [1.623, 0.176, 9.778], [3.467, 5.934, 5.885], [1.289, 1.862, 3.131], [0.896, 6.036, 10.322], [7.542, 4.041, 6.948], [10.17, 2.416, 6.322], [10.697, 0.573, 1.312], [5.162, 10.856, 0.916], [8.216, 9.438, 8.514], [10.111, 6.248, 1.422], [7.48, 6.81, 3.126], [1.782, 7.971, 5.984], [1.502, 7.561, 1.393], [1.652, 3.035, 7.237], [5.59, 9.66, 3.324], [1.737, 9.546, 3.194], [3.776, 8.7, 1.71], [3.841, 1.644, 6.684], [9.401, 8.332, 3.22], [8.088, 4.439, 2.392], [0.895, 2.7, 10.551], [3.284, 10.302, 7.732], [10.35, 8.339, 10.878], [2.933, 6.049, 8.418], [6.459, 4.247, 9.43], [0.839, 9.634, 7.925], [10.608, 7.376, 7.655], [1.697, 0.422, 5.675], [3.236, 3.693, 3.647], [5.28, 2.602, 0.542], [7.547, 1.352, 8.758], [8.242, 2.43, 0.628], [6.291, 8.506, 1.12], [5.546, 4.83, 3.347], [0.849, 3.846, 4.837], [5.631, 5.959, 7.534], [9.712, 2.625, 2.711], [5.114, 6.914, 10.132], [10.439, 9.308, 5.773], [6.962, 2.198, 3.117], [2.94, 1.39, 0.673], [10.821, 4.871, 7.106], [3.364, 5.212, 0.671]], "Si": [[6.338, 7.183, 0.141], [4.079, 5.575, 7.372], [0.434, 8.521, 6.809], [2.178, 9.831, 8.828], [4.472, 1.382, 1.251], [5.21, 9.488, 1.781], [8.577, 0.087, 8.558], [0.36, 3.542, 6.37], [10.685, 1.289, 2.761], [3.103, 7.354, 5.244], [8.719, 7.202, 4.196], [0.229, 7.028, 0.499], [1.673, 3.451, 3.509], [3.13, 0.233, 6.363], [8.102, 2.777, 2.211], [2.117, 1.671, 10.264], [3.173, 2.754, 7.632], [6.809, 5.438, 2.596], [6.942, 5.059, 8.069], [5.266, 9.602, 4.916], [2.426, 8.285, 2.479]]}}, "structure_relaxed_by_dft": {"cubic_cell_side_angstrom": 10.896, "positions_angstrom": {"Mg": [[9.947, 1.868, 10.803], [10.75, 9.419, 3.852], [0.936, 5.951, 8.296], [1.57, 4.416, 0.438], [9.185, 5.902, 6.53], [2.607, 0.418, 3.686], [10.079, 4.87, 2.852], [10.584, 0.496, 5.932], [5.151, 2.872, 3.654], [6.785, 2.453, 10.138], [8.119, 9.352, 6.432], [8.86, 7.657, 9.072], [3.68, 5.301, 2.635], [3.156, 6.858, 10.21], [8.718, 7.74, 1.423], [8.251, 2.252, 6.974], [0.003, 10.155, 10.699], [5.039, 4.632, 10.752]], "O": [[6.448, 9.971, 5.808], [9.731, 0.347, 9.623], [4.197, 1.349, 2.857], [8.892, 0.301, 6.943], [1.04, 4.355, 2.317], [3.182, 2.278, 9.168], [4.463, 8.179, 5.244], [9.583, 5.861, 4.445], [6.146, 5.803, 1.138], [4.179, 3.95, 7.417], [8.207, 7.573, 5.655], [10.224, 0.355, 3.953], [2.439, 8.604, 9.774], [2.795, 7.066, 3.58], [7.86, 7.186, 10.661], [8.15, 6.08, 8.201], [3.964, 10.59, 5.037], [1.635, 0.181, 9.745], [3.452, 5.901, 5.852], [1.283, 1.857, 3.117], [0.882, 6.01, 10.285], [7.493, 4.01, 6.894], [10.14, 2.396, 6.338], [10.66, 0.575, 1.302], [5.16, 10.841, 0.903], [8.175, 9.384, 8.5], [10.06, 6.226, 1.426], [7.432, 6.799, 3.129], [1.794, 7.962, 5.964], [1.492, 7.534, 1.386], [1.667, 3.017, 7.22], [5.606, 9.618, 3.304], [1.724, 9.533, 3.168], [3.773, 8.682, 1.693], [3.849, 1.62, 6.661], [9.362, 8.311, 3.203], [8.045, 4.431, 2.376], [0.888, 2.696, 10.501], [3.29, 10.236, 7.702], [10.3, 8.309, 10.833], [2.927, 6.021, 8.39], [6.421, 4.242, 9.387], [0.832, 9.621, 7.897], [10.576, 7.357, 7.632], [1.688, 0.423, 5.653], [3.226, 3.677, 3.645], [5.262, 2.627, 0.566], [7.523, 1.346, 8.742], [8.209, 2.422, 0.618], [6.294, 8.492, 1.085], [5.514, 4.815, 3.366], [0.83, 3.83, 4.827], [5.623, 5.96, 7.482], [9.679, 2.636, 2.699], [5.085, 6.885, 10.084], [10.401, 9.278, 5.743], [6.931, 2.185, 3.116], [2.925, 1.408, 0.695], [10.789, 4.855, 7.095], [3.34, 5.201, 0.666]], "Si": [[6.315, 7.148, 0.125], [4.074, 5.558, 7.338], [0.437, 8.503, 6.782], [2.176, 9.794, 8.799], [4.461, 1.395, 1.266], [5.211, 9.466, 1.762], [8.543, 0.07, 8.544], [0.369, 3.522, 6.364], [10.645, 1.294, 2.751], [3.106, 7.33, 5.22], [8.678, 7.186, 4.184], [0.215, 7.001, 0.5], [1.662, 3.443, 3.501], [3.124, 0.213, 6.336], [8.066, 2.772, 2.202], [2.121, 1.673, 10.234], [3.191, 2.737, 7.608], [6.767, 5.425, 2.6], [6.917, 5.038, 8.022], [5.265, 9.571, 4.893], [2.419, 8.27, 2.46]]}}, "run_times": ["melt and quench on the learned potential PET-MAD-S 1.6 (with VASP's single points, to correct its pressure), 6 runs (99 atoms): 6,031 to 7,534 s each on 4 vCPUs (AMD EPYC).", "r²SCAN+rVV10 relaxation in VASP, 6 runs (99 atoms): 182 to 453 s each on 16 vCPUs (AMD EPYC, Intel Xeon).", "r²SCAN response to a field in VASP, 4 runs (99 atoms): 802 to 1,034 s each on 16 vCPUs (AMD EPYC, Intel Xeon).", "r²SCAN+rVV10 force constants in VASP, 4 runs (99 atoms): 371 to 668 s each on 16 vCPUs (AMD EPYC, Intel Xeon).", "r²SCAN+rVV10 elastic constants in VASP, 6 runs (99 atoms): 610 to 1,196 s each on 16 vCPUs (AMD EPYC, Intel Xeon).", "HSE06 levels in VASP, 4 runs (99 atoms): 79 to 137 s each on 16 vCPUs (AMD EPYC, Intel Xeon).", "r²SCAN optical spectrum in VASP, 4 runs (99 atoms): 330 to 499 s each on 16 vCPUs (AMD EPYC)."]}